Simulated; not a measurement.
{"formula": "CuFeO(PO4)", "space_group": "Pnma", "property": "Bader charges", "method": {"name": "r²SCAN+U (U = 2.5 eV on Fe), with Bader's analysis of the density", "program": "our DFT code", "known_error": "In our tests on over 100 crystals, our DFT code's and VASP's mean charges of an element differed by 0.01 e in the median, and by about 0.3 e at most, in perchlorates, where our DFT code's match a calculation with all the electrons."}, "notes": ["Sites are numbered by element in the order of the structure's list, and are given only where an element's atoms differ by 0.05 e or more.", "A Bader charge is not an oxidation state: in a salt it's usually smaller, and in an alloy it also counts how the atoms share the space.", "Our own script averages the atoms' charges, and gives any maximum of the density on a bond between two like atoms of a non-metal or metalloid to those atoms.", "The remaining notes are on the crystal's structure and ground state.", "r²SCAN+U can choose the wrong magnetic order, or give one to a crystal that really has none."], "caution": "The crystal's structure or ground state is in some doubt; see the notes after the results.", "values": {"mean_charges_e": {"Cu": 1.25, "Fe": 1.99, "P": 3.9, "O": -1.43}, "charges_of_unlike_sites_e": {"O1": -1.5, "O2": -1.53, "O3": -1.17, "O4": -1.47}, "mean_basin_volumes_Å3": {"Cu": 9.6, "Fe": 7.9, "P": 2.7, "O": 13.3}}, "structure": {"cell": {"a": 7.582, "b": 6.408, "c": 7.146}, "sites": [["Cu", "4a", 0, 0, 0], ["Fe", "4c", 0.1754, 0.25, 0.2871], ["P", "4c", 0.3919, 0.25, 0.869], ["O", "4c", 0.0684, 0.25, 0.5312], ["O", "4c", 0.236, 0.25, 0.0039], ["O", "4c", 0.415, 0.25, 0.3695], ["O", "8d", 0.1236, 0.5564, 0.2399]], "relaxed_in": "r²SCAN+U (U = 2.5 eV on Fe)", "starting_structure": "a measured one from the Crystallography Open Database"}, "ground_state": {"method": "r²SCAN+U", "program": "our DFT code", "energy_above_hull_meV_per_atom": 0, "magnetic_order": "antiferromagnetic"}, "notes_on_the_results": {"notes": ["The remaining notes are on the crystal's structure and ground state.", "In its magnetic order, a distortion shifts atoms by up to 0.02 Å, which is averaged out in the structure that is given.", "The crystal has moments on Cu, which has no U, and in our tests on such compounds the gap in r²SCAN+U was typically a third of HSE06's."]}, "run_times": {"this_property": ["Our DFT code, r²SCAN+U single point with Bader charges (64 atoms, 60 k-points, spin-polarised): 4.5 min on 16 vCPUs (AMD EPYC)."]}}